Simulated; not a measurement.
{"formula": "BiScO3", "space_group": "C2/c", "property": "point defect", "of": {"defect": "Pb on Bi's site"}, "method": {"name": "r²SCAN supercell at one k-point, searched from several starting structures in PBEsol, corrected for its size, and set against HSE06's band edges", "program": "VASP 6.6.1, with our DFT code for the band edges and the permittivity, and pydefect 0.10.1 for the correction", "known_error": "Twenty-four acceptors' levels were 0.26 eV from measured ones on average, and mostly too deep; formation energies were 0.5 eV off for Schottky and Frenkel pairs, nearly all in halides, and a like calculation of neutral oxygen vacancies was 0.8 eV off."}, "notes": ["Spin–orbit coupling is left out, and could move a level in the 6p shell of Pb by half an eV or more, though hardly one in its 6s shell.", "Only the nearest neighbours are listed, so longer bonds may be left out. In such a compound of Bi, HSE06's gap may be too wide as well as too narrow, and the levels' depths err with it. The edges' error also passes into the formation energies of charged states, and of those with a shallow or localised carrier.", "The remaining notes are on the crystal's structure and ground state.", "With spin–orbit coupling a gap in r²SCAN is usually too narrow, so it needn't be nearer the real one than the gap without."], "structure": {"cell": {"a": 9.889, "b": 5.834, "c": 10.063, "beta": 108.47}, "sites": [["Bi", "8f", 0.1354, 0.1826, 0.6337], ["Sc", "4c", 0.25, 0.25, 0], ["Sc", "4e", 0, 0.2479, 0.25], ["O", "8f", 0.0809, 0.182, 0.082], ["O", "8f", 0.1474, 0.0317, 0.8344], ["O", "8f", 0.1602, 0.4642, 0.3673]], "relaxed_in": "r²SCAN", "starting_structure": "a calculated one from the Materials Project"}, "values": {"host_band_gap_eV": 3.89, "stable_charges": [1, -1], "transition_levels": [{"charges": "+1/-1", "above_valence_band_eV": 1.21, "below_conduction_band_eV": 2.68}], "formation_energy_with_fermi_level_at_valence_band_top_eV": {"+1": -0.24, "-1": 2.18}, "formation_energy_with_fermi_level_in_mid_gap_eV": 0.23, "growth_for_these_energies": {"favours_the_defect": "most", "chemical_potentials_from_elements_at_0_K_eV": {"Pb": -1.4, "Bi": -1.56}, "in_equilibrium_with": ["the phases into which the crystal would decompose, in its place", "O₂ gas at 1000 K and 1 bar", "solid Sc₂O₃ from the Materials Project", "solid PbO from the Materials Project"]}}, "ground_state": {"method": "r²SCAN", "program": "our DFT code", "energy_above_hull_meV_per_atom": 25, "magnetic_order": "none"}, "notes_on_the_results": {"notes": ["Charges from +1 to −1 were calculated, in a supercell of 60 atoms whose images lie 9.9 Å apart. There, at one mean-value k-point, away from Γ, VASP relaxed eight defect structures with PBEsol, and then, with r²SCAN, the best at each charge that the defect held. A relaxation stops, often at its first step in the second functional, once it is predicted to gain under 4 meV more in the first or 8 meV in the second, and that gain is counted. One that runs out of steps may have up to 50 meV left. The size correction (after Kumagai and Oba) uses a static permittivity of 22 to 55 by axis. Of two sites it is on the one that is lowest at a charge of −1, by 0.00 eV in PBEsol. Its other charges were started only there, and on another site its levels may differ.", "Aligned by the mean electrostatic potential, HSE06's valence-band top lies 0.48 eV below r²SCAN's, and its conduction-band bottom 0.19 eV above r²SCAN's, whose gap is 3.21 eV with the supercell's settings. These values leave out spin–orbit coupling, which narrows the ground state's gap by 0.28 eV. Unless it is said below, a deep level stays put while those edges move, so its depth changes by that edge's shift.", "The level (+1/−1) takes more than one electron at once (negative U), and there the charge 0 lies 0.13 eV higher with its hole self-trapped (and its self-interaction taken out).", "At a charge of −1, it has 4 O at 2.35 to 2.58 Å, where Bi had 4 O at 2.17 to 2.52 Å. At a charge of +1, it has 5 O at 2.14 to 2.27 Å, where Bi had 4 O at 2.17 to 2.52 Å.", "These energies put the crystal 25 meV per atom above its competing phases of other formulas, which is within the functional's error, so it is taken as level with them, which narrows the chemical potentials' range or fixes them.", "The following capture's numbers are only for information, and aren't settled, since one of its two states is never stable. At a charge of 0 the defect can capture an electron from the conduction-band bottom, which frees 2.82 eV. The atoms then move, by 4.3 amu^½ Å in mass-weighted distance, and give 0.97 eV to phonons, so the emission peaks at 1.85 eV. Of that relaxation, 0.33 eV is the correction for the cell's size, mostly for the ions' polarisation beyond it. The motion and its forces are only those within the cell. By the forces that set off that motion, the phonons' mean energy is 50 meV, and so the Huang–Rhys factor is 19. That makes the band 0.52 eV wide at half its height in the cold, and 0.60 eV at 300 K. The two states' parabolas cross 0.89 eV up, which is the classical barrier to capture without light. Any error in HSE06's gap passes into these energies. This capture is at the level (0/−1), 1.07 eV above the valence-band top and 2.82 eV below the conduction-band bottom. That isn't among the levels above, since the state at a charge of 0 misses being stable by 0.13 eV where it comes nearest. In that state the hole traps itself. 29% of its orbital is on one Pb, with 51% in all on four O nearby. The Pb's 4 bonds to O, of 2.35 to 2.58 Å, shorten by between 0.04 and 0.18 Å.", "With the Fermi level at the valence-band top, the formation energy is 1.10 eV at a charge of 0. By these runs that charge is never stable.", "O₂ is taken as no richer than at 1000 K and 1 bar, and all else is at 0 K. With the Fermi level less than 0.24 eV above the valence-band top, or less than 1.71 eV below the conduction-band bottom, its energy is below zero, so it would form until it had pushed the Fermi level back.", "The remaining notes are on the crystal's structure and ground state.", "The crystal's relaxation began in space group Cc with 20 atoms in the primitive cell, and ended within 0.03 Å of the higher symmetry of space group C2/c.", "Without spin–orbit coupling, a wide gap in r²SCAN of an oxide of Bi is typically within about 10% of the measured edge of absorption."]}, "run_times": {"this_property": ["Our DFT code, r²SCAN single point (20 atoms, 32 k-points): 11 s on 4 vCPUs (AMD EPYC).", "Our DFT code, r²SCAN single point (20 atoms, 192 k-points): 18 s on 16 vCPUs (AMD EPYC).", "Our DFT code, HSE06 single point with band energies (20 atoms, 24 k-points, bands at 1 k-point): 76 s on 16 vCPUs (AMD EPYC).", "Our DFT code, r²SCAN single point with band energies (20 atoms, 64 k-points, bands at 4 k-points): 17 s on 4 vCPUs (AMD EPYC).", "Our DFT code, r²SCAN DFPT Γ-point phonons, permittivity and Born charges with their ground state (20 atoms, 32 k-points, further k-points of its own for the field's response): 2.5 min on 4 vCPUs (AMD EPYC 9R45).", "Our DFT code, r²SCAN DFPT Γ-point phonons with their ground state (20 atoms, 147 k-points): 7 s on one H100 GPU.", "pydefect, finite-size charge corrections, 16 runs: 2 to 4 s each on 4 vCPUs, summing to 37 s.", "Its runs, timed or not, include those on the perfect crystal, and any on an element, but not those behind its hull of competing phases."]}}